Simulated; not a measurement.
{"formula": "Ca3Ag2Ge4", "space_group": "C2/m", "property": "Bader charges", "method": {"name": "r²SCAN, with Bader's analysis of the density", "program": "our DFT code", "known_error": "In our tests on over 100 crystals, our DFT code's and VASP's mean charges of an element differed by 0.01 e in the median, and by about 0.3 e at most, in perchlorates, where our DFT code's match a calculation with all the electrons."}, "notes": ["Sites are numbered by element in the order of the structure's list, and are given only where an element's atoms differ by 0.05 e or more.", "A Bader charge is not an oxidation state: in a salt it's usually smaller, and in an alloy it also counts how the atoms share the space.", "Our own script averages the atoms' charges, and gives any maximum of the density on a bond between two like atoms of a non-metal or metalloid to those atoms.", "Electrons between the atoms, as in an electride, count as an atom's unless the density has a maximum there."], "structure": {"cell": {"a": 11.012, "b": 4.367, "c": 8.619, "beta": 105.88}, "sites": [["Ca", "2a", 0, 0, 0], ["Ca", "4i", 0.3726, 0, 0.306], ["Ag", "4i", 0.321, 0, 0.6525], ["Ge", "4i", 0.0793, 0, 0.4194], ["Ge", "4i", 0.288, 0, 0.943]], "relaxed_in": "r²SCAN", "starting_structure": "a calculated one from the Alexandria database"}, "values": {"mean_charges_e": {"Ca": 1.39, "Ag": -0.45, "Ge": -0.82}, "charges_of_unlike_sites_e": {"Ge1": -0.73, "Ge2": -0.9}, "mean_basin_volumes_Å3": {"Ca": 14.5, "Ag": 23.3, "Ge": 27.3}}, "ground_state": {"method": "r²SCAN", "program": "our DFT code", "energy_above_hull_meV_per_atom": 42, "magnetic_order": "none"}, "run_times": {"this_property": ["Our DFT code, r²SCAN single point with Bader charges (9 atoms, 480 k-points): 15 s on 16 vCPUs (AMD EPYC)."]}}